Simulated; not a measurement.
{"title": "A matched pair for the selective deposition of Mo: MoCl₅, with Hacac as the inhibitor, on oxidised Ru and on SiO₂", "precursor": "MoCl₅ [molybdenum pentachloride]", "inhibitor": "Hacac [acetylacetone (enol)]", "co-reactant": "H₂ [hydrogen]", "series": ["Selective deposition: MoCl₅ [molybdenum pentachloride], after Hacac [acetylacetone (enol)], on two surfaces. The first is each member in turn, and the second is amorphous SiO₂ with 4.1 OH per nm²", "Selective deposition: MoCl₅ [molybdenum pentachloride], after each inhibitor, on two surfaces. The first is a disordered RuO₂ layer on Ru(0001), with 3.8 OH per nm² (a model of ruthenium's native oxide), and the second is amorphous SiO₂ with 4.1 OH per nm²"], "method": "Plane-wave PAW DFT, on periodic slabs. Learned potentials quenched any glass and proposed the poses and paths, and r²SCAN+rVV10 refined the lowest, so it gives the structures, bond lengths and charges. The other functionals' energies are single points on those structures, with hybrids only where the slab has a gap. A lower pose or path may exist, and only a few sorts of first reaction were searched. On a layer those were up to three sorts at what is left of the surface, and one attack on the inhibitor.", "known_errors": "Such calculations failed our test of whether they predict a measured selectivity. A kinetic rule, which we fixed beforehand, turned their energies into a call of growth on one surface, on the other, or with no selectivity. It was right for 22 of 50 published cases (44%), where always saying “no selectivity” is right for 25. Of the 25 selective cases it got 6 and had 3 backwards, and it called 9 of the other 25 selective. Where all the functionals agreed it was right for 19 of 38. On 24 further cases it got 11, as does that same guess. This tests the slabs, the energies and that rule together, and says nothing of any one energy's accuracy. The simpler comparisons of rates that are given here weren't tested themselves, and neither they nor the methods' agreement should be read as a forecast of whether or where a film grows. Each surface is one small, ideal patch, which is taken to stay as it is. A rate is that of the most reactive site that was found, however scarce, so a face with few such sites can seem as reactive as one with many. Steps, grain boundaries, dirt, later reactions, the precursor's decomposition in the gas and the growth of nuclei are left out, so a ratio of first steps' rates isn't a film's selectivity. This method's transition states missed our check against measurements: r²SCAN+rVV10 put 18 of 19, mostly of small molecules on silicon and metals, lower against the gas than experiments do, and was off by 0.38 eV on average (76% of their mean size, or 3.7 decades in a rate at 250 °C), and rev-vdW-DF2 by 0.30 eV (59%). A second check judged r²SCAN+rVV10's mean errors by pass marks that we fixed beforehand. Its measurements are mostly of small molecules, and its desorptions mostly of weakly bound ones, near 200 K. The 55 free-energy barriers to desorption from metals were 22% off, mostly too high, which passes, but is no better than guessing one value for all (rev-vdW-DF2 was 30% off, mostly too low, and misses). Without Au and Ag r²SCAN+rVV10's error is 32%, which would miss. The 31 on bare oxides and graphite were 18% off, which passes (rev-vdW-DF2 was 29% off, and misses). The 20 prefactors of desorption were 1.5 decades off, mostly too high, which only just passes, but is no better than guessing one value for all. The 16 free-energy barriers to a first reaction on metals were 26% off, mostly too low, which misses (rev-vdW-DF2 was 26% off, mostly too low, and misses). The 14 free-energy barriers to a layer's decomposition on metals were 51% off, mostly too high, which misses, and is no better than guessing one value for all (rev-vdW-DF2 was 50% off, and misses). The worst was four times too high, in a perfect layer that left its fragments no free site, and 3 more layers gave no value. The 10 chances that a precursor reacts at a collision were 4.2 decades off, too high in 8, which misses, and is no better than guessing one value for all (rev-vdW-DF2 was 4.0 decades off, too high in 8, and misses). About half of those references are our estimates from the dose that saturates a face, whereas the calculation is for its best site. The 12 chances that H₂ or CH₄ reacts at a collision with a metal were 1.6 decades off, too high in 12, which passes (rev-vdW-DF2 was 1.0 decades off, too high in 10, and passes). The 43 full layers' densities were 27% off, which misses. On metals the outcome was right for 42 of 43 molecules that react on heating, and 18 of 27 that leave whole, which misses. Another 5 of its slowest cases hadn't ended. No rate was checked for a precursor of Mo, Ru or Hf, on a native oxide, or for any precursor on a layer. The SiO₂ slab isn't in its lowest form. The values here count from the slab as it was prepared, unless they say otherwise.", "definitions": "Energies are electronic ones, in eV, with no zero-point term. A binding energy, a top and a reaction energy count from the surface and the molecule apart, and are negative where they lie lower. A reaction's top is its highest saddle, or what stands in for one, and its products may lie higher still. Its barrier is that top above the whole molecule's bound state, as it's given. No barrier was searched between that state and the gas or a path's start, so the desorption barrier is taken as the binding's size. A reaction's values are those of the site where its path was followed, and its product may lie lower at another. A table of the fastest reaction's rates takes each method's own fastest at each temperature. But on a layer each reaction's way in from the gas was followed too, and gives the top where it's the harder step. A layer's loss counts from the intact layer, with any co-reactant apart. It's that of one of the better-held molecules, so a weaker one may go sooner, and the last ones later. A method that has no value for it is given r²SCAN+rVV10's in the fates. Those and the uptakes are a freshly dosed layer's, before any co-reactant. A star marks what is bound to the surface, and ·H a molecule or ligand that has taken up a hydrogen.", "rates": {"about": "Rates are by transition-state theory, from each named method's energies on r²SCAN+rVV10's structures, with a value for each temperature. The spread is the range of the methods' logarithms. rev-vdW-DF2 and optB88-vdW are close kin, so their agreement shows little. Gases are ideal, with their translation, rigid rotation, symmetry number and spin. Calculated vibrations are r²SCAN+rVV10's harmonic ones, of the whole molecule and of the surface's light atoms that it engages. A small imaginary one counts as real, and any under 50 cm⁻¹ is raised to that. Vibrations from the clean face are r²SCAN+rVV10's harmonic ones for the same sort of state without the inhibitor, so they leave out any entropy that crowding takes. Estimated vibrations come from a rule of ours, which turns a gas's rigid motions into soft vibrations and is fitted to calculated ones, so their prefactors are only typical ones. On 919 calculated states, most of them outside that fit, it misses the free energy's thermal part by 12% on average (about 13-fold in a rate at 280 °C), and by far more with bulky ligands, so it's shifted to match a like calculated state where there is one. Every site is taken to cover 0.2 nm², to match the calculated one, to ignore its neighbours and to trap each molecule that strikes it while it's empty. Desorption follows from that by detailed balance. “At once” marks a constant over kT/h, about 10¹³ s⁻¹, where this theory fails and no spread is given. A reaction's rate is how fast an unreacted site is converted for good, if that were its only reaction. A product can fall back until its by-product leaves, or until a further step uses it up, which is assumed to take a second. Only the time that a site spends unreacted is counted, so a rate can exceed that step's. A layer's group that leaves as a molecule counts as lost only once it's in the gas. The rate includes the wait for a molecule, so it can't exceed the collisions, and methods that all reach that limit may still differ on the barrier. Tunnelling, other conformers and a weakly bound molecule's free gliding are left out, so the spread isn't the whole error. These are single steps on an ideal face, and not rates of growth.", "celsius": [250, 400, 550], "pressures_Pa": {"precursor": 10, "inhibitor": 100, "co-reactant": 100}}, "surfaces": {"oxidised Ru": {"is": "a disordered RuO₂ layer on Ru(0001), with 3.8 OH per nm² (a model of ruthenium's native oxide)", "note": "This is one patch of 1.6 nm², whose sites differ from each other and from other patches', and it has many forms of much the same energy. Its thickness and oxygen content were set, and not calculated. In r²SCAN+rVV10 some of its Ru have weak moments, which weren't checked against a measurement.", "work_function_eV": {"r²SCAN+rVV10": 5.54}}, "SiO₂": {"is": "amorphous SiO₂ with 4.1 OH per nm²", "note": "This is one patch of 1.5 nm² of one glass, whose sites differ from each other and from other patches'. It has strained small rings, and hollows about 5 Å deep.", "slab's_band_edges_from_the_vacuum_eV": {"r²SCAN+rVV10": {"highest_filled": -8.15, "lowest_empty": -1.93}, "HSE06-D3(BJ)": {"highest_filled": -9.09, "lowest_empty": -1.75}}}}, "precursor_on_the_clean_surfaces": {"oxidised Ru": {"cell": "1.57 nm², 132 atoms before the gas, 1×1 k-points and 540 eV", "doubts": ["Some of these results are doubtful; see the notes after them."], "whole_molecule": {"held_by": "1 bond between its Mo and the face's O, 2 bonds between its Cl and the face's Ru and 1 hydrogen bond between its Cl and the face's H", "shortest_distances_Å": {"its Mo to the face's O": 1.87, "its Cl to the face's Ru": 2.32, "its Cl to the face's H": 2.2}, "its_most_stretched_bond": "Mo–Cl, by 16%", "bader_charge_of_the_bound_molecule_e": -0.17, "binding_energy_eV": {"r²SCAN+rVV10": -2.69, "rev-vdW-DF2": -2.16, "optB88-vdW": -2.38, "spread": "0.53 eV (20%)"}, "vibrations": "calculated", "desorption": {"log10_prefactor_per_second_at_400_C": 18.1, "log10_rate_constant_per_second": {"r²SCAN+rVV10": [-6.6, -1.1, 2.4], "rev-vdW-DF2": [-1.5, 2.9, 5.7], "optB88-vdW": [-3.6, 1.3, 4.3], "spread": [5.1, 4.0, 3.3]}}}, "fastest_reaction_by_r²SCAN+rVV10_at_400_C": {"equation": "MoCl₅ → MoCl₄* + Cl*", "doubts": ["Some of these results are doubtful; see the notes after them."], "sort": "scission of its Mo–Cl bond", "lengths_at_its_top_Å": {"Mo–Cl, parting": 3.28}, "bader_charge_of_the_gas's_atoms_at_its_end_e": -0.11, "barrier_eV": {"r²SCAN+rVV10": 0.44, "rev-vdW-DF2": 0.41, "optB88-vdW": 0.38, "spread": "0.06 eV (14%)"}, "top_eV": {"r²SCAN+rVV10": -2.25, "rev-vdW-DF2": -1.75, "optB88-vdW": -1.99, "spread": "0.50 eV (22%)"}, "reaction_energy_eV": {"r²SCAN+rVV10": -2.77, "rev-vdW-DF2": -2.17, "optB88-vdW": -2.41, "spread": "0.60 eV (22%)"}, "vibrations": "calculated", "log10_prefactor_per_second_at_400_C": 12.3, "notes_on_the_results": {"doubts": ["By r²SCAN+rVV10 at 400 °C its product mostly falls back, so its rate rests on the assumed further step, and would be higher if that is quicker.", "Another proposed path, which might be lower, came to nothing in DFT."]}}, "log10_rate_of_the_fastest_reaction_per_site_per_second": {"r²SCAN+rVV10": [0.6, 0.4, 0.3], "rev-vdW-DF2": [-0.1, -0.1, -1.8], "optB88-vdW": [0.2, 0.1, -0.4], "spread": [0.7, 0.5, 2.1]}, "notes_on_the_results": {"doubts": ["The face has rearranged under the bound molecule, in that 1 of its Ru–O bonds parted. The binding includes that, and no barrier to it was searched for.", "In r²SCAN+rVV10 the sizes of the face's moments grow by 3 μB in all under the bound molecule, and the binding includes that change."]}}, "SiO₂": {"cell": "1.45 nm², 101 atoms before the gas, 1×1 k-points and 540 eV", "whole_molecule": {"held_by": "1 bond between its Mo and the face's O and 1 hydrogen bond between its Cl and the face's H", "shortest_distances_Å": {"its Mo to the face's O": 2.28, "its Cl to the face's H": 2.11}, "bader_charge_of_the_bound_molecule_e": -0.04, "binding_energy_eV": {"r²SCAN+rVV10": -1.08, "rev-vdW-DF2": -0.9, "optB88-vdW": -1.18, "HSE06-D3(BJ)": -1.15, "spread": "0.28 eV (26%)"}, "vibrations": "calculated", "desorption": {"log10_prefactor_per_second_at_400_C": 17.6, "log10_rate_constant_per_second": {"r²SCAN+rVV10": [8.3, 10.4, 11.7], "rev-vdW-DF2": [10.0, 11.7, 12.8], "optB88-vdW": [7.4, 9.7, 11.1], "HSE06-D3(BJ)": [7.6, 9.9, 11.3], "spread": [2.6, 2.0, 1.7]}}}, "fastest_reaction_by_r²SCAN+rVV10_at_400_C": {"equation": "O–H* + MoCl₅ → O–MoCl₄* + HCl", "doubts": ["Some of these results are doubtful; see the notes after them."], "sort": "exchange of its Cl with the face's O–H", "lengths_at_its_top_Å": {"O–H, parting": 1.83, "H–Cl, forming": 1.31, "Mo–O, forming": 1.96}, "barrier_eV": {"r²SCAN+rVV10": 0.66, "rev-vdW-DF2": 0.6, "optB88-vdW": 0.56, "HSE06-D3(BJ)": 0.64, "spread": "0.10 eV (15%)"}, "top_eV": {"r²SCAN+rVV10": -0.41, "rev-vdW-DF2": -0.31, "optB88-vdW": -0.62, "HSE06-D3(BJ)": -0.51, "spread": "0.31 eV (76%)"}, "reaction_energy_with_the_by_product_in_the_gas_eV": {"r²SCAN+rVV10": -0.2, "rev-vdW-DF2": -0.15, "optB88-vdW": -0.4, "HSE06-D3(BJ)": -0.35, "spread": "0.25 eV (125%)"}, "the_same_with_the_product_settled_to_a_lower_form_which_the_rates_do_not_use_eV": {"r²SCAN+rVV10": -0.67, "rev-vdW-DF2": -0.5, "optB88-vdW": -0.65, "HSE06-D3(BJ)": -0.72, "spread": "0.22 eV (33%)"}, "desorption_barrier_of_the_by_product_eV": {"r²SCAN+rVV10": 0.34, "rev-vdW-DF2": 0.31, "optB88-vdW": 0.4, "HSE06-D3(BJ)": 0.37, "spread": "0.09 eV (26%)"}, "vibrations": "calculated", "log10_prefactor_per_second_at_400_C": 13.3, "notes_on_the_results": {"doubts": ["Another proposed path, which might be lower, came to nothing in DFT."]}}, "log10_rate_of_the_fastest_reaction_per_site_per_second": {"r²SCAN+rVV10": [3.1, 2.3, 1.8], "rev-vdW-DF2": [2.2, 1.6, 1.2], "optB88-vdW": [4.1, 3.7, 3.1], "HSE06-D3(BJ)": [3.8, 3.0, 2.4], "spread": [1.9, 2.1, 1.9]}, "other_reactions": [{"equation": "MoCl₅ → MoCl₄* + Cl*", "no_result": "DFT followed it, but its top, its product or its rate was unsound, so its values are left out. As calculated it wasn't clearly faster than those that are given, though it might be."}]}}, "inhibitor_on_the_clean_surfaces": {"SiO₂": {"cell": "1.45 nm², 101 atoms before the gas, 1×1 k-points and 540 eV", "whole_molecule": {"held_by": "1 hydrogen bond between its O and the face's H", "shortest_distances_Å": {"its O to the face's H": 1.67}, "bader_charge_of_the_bound_molecule_e": 0.05, "binding_energy_eV": {"r²SCAN+rVV10": -1.15, "rev-vdW-DF2": -1.07, "optB88-vdW": -1.32, "HSE06-D3(BJ)": -1.18, "ωB97M-V": -1.15, "spread": "0.25 eV (22%)"}, "vibrations": "calculated", "desorption": {"log10_prefactor_per_second_at_400_C": 17.9, "log10_rate_constant_per_second": {"r²SCAN+rVV10": [7.9, 10.2, 11.5], "rev-vdW-DF2": [8.7, 10.8, 12.1], "optB88-vdW": [6.3, 8.9, 10.5], "HSE06-D3(BJ)": [7.6, 9.9, 11.4], "ωB97M-V": [7.9, 10.2, 11.6], "spread": [2.4, 1.9, 1.6]}}}, "fastest_reaction_by_r²SCAN+rVV10_at_400_C": {"equation": "OH* + Hacac → acac* + H₂O", "doubts": ["Some of these results are doubtful; see the notes after them."], "sort": "condensation of its O–H with the face's O–H group", "lengths_at_its_top_Å": {"O–H, parting": 1.37, "Si–O, parting": 1.82, "H–O, forming": 1.07, "Si–O, forming": 1.77}, "barrier_eV": {"r²SCAN+rVV10": 1.35, "rev-vdW-DF2": 1.36, "optB88-vdW": 1.5, "HSE06-D3(BJ)": 1.45, "ωB97M-V": 1.43, "spread": "0.15 eV (11%)"}, "top_eV": {"r²SCAN+rVV10": 0.2, "rev-vdW-DF2": 0.3, "optB88-vdW": 0.18, "HSE06-D3(BJ)": 0.27, "ωB97M-V": 0.28, "spread": "0.12 eV (60%)"}, "desorption_barrier_of_the_by_product_eV": {"r²SCAN+rVV10": 0.53, "rev-vdW-DF2": 0.36, "optB88-vdW": 0.45, "HSE06-D3(BJ)": 0.33, "ωB97M-V": 0.49, "spread": "0.20 eV (38%)"}, "vibrations": "calculated", "log10_prefactor_per_second_at_400_C": 11.8, "notes_on_the_results": {"doubts": ["A stretch of its way has no located saddle, and a higher one may lie there."]}}, "log10_rate_of_the_fastest_reaction_per_site_per_second": {"r²SCAN+rVV10": [-3.6, -3.0, -2.6], "rev-vdW-DF2": [-4.6, -3.8, -3.2], "optB88-vdW": [-2.9, -2.5], "HSE06-D3(BJ)": [-4.2, -3.0], "ωB97M-V": [-4.0, -3.6, -3.1]}, "other_reactions": [{"equation": "Hacac → acac* + H*, by O–H scission, opening one of the face's Si–O bonds", "notes_on_the_results": {"doubts": ["At 400 °C its product mostly falls back."]}}]}}, "inhibitor_layers": {"oxidised Ru": {"form": "a layer of C₅H₇O₂ from Hacac, held by O–Ru bonds, in place of some of the face's OH (Hacac + OH* → C₅H₇O₂* + H₂O)", "doubts": ["Some of these results are doubtful; see the notes after them."], "molecules_in_the_cell": 4, "molecules_per_nm2": 2.5, "height_Å": 4.0, "bonds_to_the_face": {"O–Ru": {"for_each_molecule": 2.0, "mean_Å": 2.07}}, "hydrogen_bonds": {"the face's O–H to its O": {"for_each_molecule": 0.5, "mean_Å": 1.71}}, "share_of_the_face_hidden_from_above": 0.71, "widest_opening_from_above_Å": 3.9, "widest_opening_with_one_missing_Å": 6.7, "face's_protons_left_in_the_cell": {"O–H": 2}, "energy_of_adding_the_first_eV": {"r²SCAN+rVV10": -1.01, "rev-vdW-DF2": -0.79, "optB88-vdW": -0.96, "spread": "0.22 eV (22%)"}, "loss_by_heat": {"equation": "C₅H₇O₂* + H* → Hacac", "doubts": ["The step C₅H₇O₂* + H* → Hacac uses up a cell's 2 remaining acidic H, so by itself it can take at most 2 of its 4 molecules, and only thins the layer.", "Some of these results are doubtful; see the notes after them."], "top_eV": {"r²SCAN+rVV10": 2.3, "rev-vdW-DF2": 2.32, "optB88-vdW": 2.38, "spread": "0.08 eV (3%)"}, "reaction_energy_with_the_by_product_in_the_gas_eV": {"r²SCAN+rVV10": 2.88, "rev-vdW-DF2": 2.65, "optB88-vdW": 2.97, "spread": "0.32 eV (11%)"}, "vibrations": "calculated", "log10_rate_per_molecule_per_second": {"r²SCAN+rVV10": [-7.1, -2.1, 0.9], "rev-vdW-DF2": [-6.9, -2.2, 0.8], "optB88-vdW": [-8.0, -2.7, 0.4], "spread": [1.1, 0.6, 0.5]}, "notes_on_the_results": {"doubts": ["A stretch of its way has no located saddle, and a higher one may lie there.", "The layer is crowded, in that its weakest molecule gains 1.1 eV less than a lone one in r²SCAN+rVV10. Any one molecule's loss can relieve that, so a fast loss may only thin the layer."]}}, "loss_by_H₂": {"equation": "C₅H₇O₂* + H₂ → Hacac + H*", "doubts": ["Some of these results are doubtful; see the notes after them."], "top_eV": {"r²SCAN+rVV10": 1.3, "rev-vdW-DF2": 1.21, "optB88-vdW": 1.2, "spread": "0.10 eV (8%)"}, "reaction_energy_with_the_by_product_in_the_gas_eV": {"r²SCAN+rVV10": 2.04, "rev-vdW-DF2": 1.62, "optB88-vdW": 1.92, "spread": "0.42 eV (21%)"}, "the_same_with_the_product_settled_to_a_lower_form_which_the_rates_do_not_use_eV": {"r²SCAN+rVV10": 1.35, "rev-vdW-DF2": 1.02, "optB88-vdW": 1.35, "spread": "0.33 eV (24%)"}, "vibrations": "calculated", "notes_on_the_results": {"doubts": ["The layer is crowded, in that its weakest molecule gains 1.1 eV less than a lone one in r²SCAN+rVV10. Any one molecule's loss can relieve that, so a fast loss may only thin the layer."]}}, "notes_on_the_results": {"doubts": ["Its first molecule's energy is -1.01 eV in r²SCAN+rVV10, where the separate calculation of its reactions on the clean face gave -0.36, at another site or in another pose or cell."]}}, "SiO₂": {"doubts": ["Some of these results are doubtful; see the notes after them."], "molecules_in_the_cell": 1, "molecules_per_nm2": 0.7, "height_Å": 4.3, "bonds_to_the_face": {"O–Si": {"for_each_molecule": 2.0, "mean_Å": 1.82}}, "hydrogen_bonds": {"the face's O–H to its O": {"for_each_molecule": 1.0, "mean_Å": 1.97}}, "share_of_the_face_hidden_from_above": 0.24, "widest_opening_from_above_Å": 8.0, "face's_protons_left_in_the_cell": {"O–H": 7}, "energy_of_adding_the_first_eV": {"r²SCAN+rVV10": -1.19, "rev-vdW-DF2": -1.0, "optB88-vdW": -1.19, "HSE06-D3(BJ)": -1.16, "ωB97M-V": -1.25, "spread": "0.25 eV (21%)"}, "notes_on_the_results": {"doubts": ["By r²SCAN+rVV10 this form wouldn't be taken up in 100 s at 100 Pa and then stay for a second, between 100 and 300 °C, so the layer may not form.", "The layer that we call full hides 24% of the face, not counting the face's own groups, and has an opening 8.0 Å wide. One more molecule can be added, and only our criterion on its energy stops the layer there."]}}}, "precursor_on_a_full_layer": {"oxidised Ru": {"note": "These take the layer as given, though r²SCAN+rVV10 doesn't show it to stay at 550 °C.", "cell": "1.57 nm², with 180 atoms in the slab and its layer, 1×1 k-points and a cutoff of 540 eV", "doubts": ["Some of these results are doubtful; see the notes after them."], "whole_molecule": {"held_by": "bonding of its Mo to the face's O and hydrogen bonding of its Cl to the face's H", "shortest_distances_Å": {"its Cl to the face's H": 2.01, "its Mo to the face's O": 1.77}, "height_of_its_Mo_above_the_undisturbed_layer's_highest_heavy_atom_Å": -2.1, "bader_charge_of_the_bound_molecule_e": -0.24, "binding_energy_eV": {"r²SCAN+rVV10": -1.67, "rev-vdW-DF2": -1.58, "optB88-vdW": -1.84, "spread": "0.26 eV (16%)"}, "vibrations": "estimated", "desorption": {"log10_prefactor_per_second_at_400_C": 19.0, "log10_rate_constant_per_second": {"r²SCAN+rVV10": [7.0, 9.1], "rev-vdW-DF2": [4.4, 7.7, 9.7], "optB88-vdW": [1.9, 5.7, 8.1]}}}, "fastest_reaction_by_r²SCAN+rVV10_at_400_C": {"equation": "MoCl₅ → MoCl₄* + Cl*", "doubts": ["Some of these results are doubtful; see the notes after them."], "sort": "scission of its Mo–Cl bond", "lengths_at_its_top_Å": {"Mo–Cl, parting": 3.12}, "barrier_eV": {"r²SCAN+rVV10": 0.64, "rev-vdW-DF2": 0.68, "optB88-vdW": 0.65, "spread": "0.04 eV (6%)"}, "top_eV": {"r²SCAN+rVV10": -1.03, "rev-vdW-DF2": -0.89, "optB88-vdW": -1.18, "spread": "0.29 eV (28%)"}, "reaction_energy_eV": {"r²SCAN+rVV10": -2.08, "rev-vdW-DF2": -1.9, "optB88-vdW": -2.24, "spread": "0.34 eV (16%)"}, "vibrations": "from the clean face and estimated", "log10_prefactor_per_second_at_400_C": 13.2, "notes_on_the_results": {"doubts": ["By r²SCAN+rVV10 at 400 °C its product mostly falls back, so its rate rests on the assumed further step, and would be higher if that is quicker.", "Other bonds changed too, or an inhibitor was pushed up, and the energies include that."]}}, "log10_rate_of_the_fastest_reaction_per_site_per_second": {"r²SCAN+rVV10": [3.8, 0.4, -2.3], "rev-vdW-DF2": [-0.9, -3.4], "optB88-vdW": [3.7, 1.6, -1.3]}, "notes_on_the_results": {"doubts": ["Other bonds changed too, or an inhibitor was pushed up, and the energies include that."]}}, "SiO₂": "It wasn't calculated, since this layer isn't shown to stay at any of these temperatures, by any of the methods."}, "precursor_on_a_layer_with_one_molecule_missing": {"oxidised Ru": {"note": "These take the layer as given, though r²SCAN+rVV10 doesn't show it to stay at 550 °C.", "cell": "1.57 nm², with 168 atoms in the slab and its layer, 1×1 k-points and a cutoff of 540 eV", "doubts": ["Some of these results are doubtful; see the notes after them."], "not_searched": ["No further reaction was searched, since in the learned potential the precursor reacts freely with the face itself."], "whole_molecule": {"held_by": "bonding of its Mo to the face's O and hydrogen bonding of its Cl to the face's H", "shortest_distances_Å": {"its Cl to the face's H": 1.99, "its Mo to the face's O": 1.77}, "height_of_its_Mo_above_the_undisturbed_layer's_highest_heavy_atom_Å": -1.8, "bader_charge_of_the_bound_molecule_e": -0.38, "binding_energy_eV": {"r²SCAN+rVV10": -2.18, "rev-vdW-DF2": -2.1, "optB88-vdW": -2.31, "spread": "0.21 eV (10%)"}, "vibrations": "estimated", "desorption": {"log10_prefactor_per_second_at_400_C": 19.0, "log10_rate_constant_per_second": {"r²SCAN+rVV10": [-1.5, 3.1, 6.0], "rev-vdW-DF2": [-0.7, 3.7, 6.5], "optB88-vdW": [-2.7, 2.1, 5.2], "spread": [2.0, 1.6, 1.3]}}}, "fastest_reaction_by_r²SCAN+rVV10_at_400_C": {"equation": "MoCl₅ → MoCl₄* + Cl*", "doubts": ["Some of these results are doubtful; see the notes after them."], "sort": "scission of its Mo–Cl bond", "lengths_at_its_top_Å": {"Mo–Cl, parting": 3.12}, "barrier_eV": {"r²SCAN+rVV10": 0.75, "rev-vdW-DF2": 0.78, "optB88-vdW": 0.75, "spread": "0.03 eV (4%)"}, "top_eV": {"r²SCAN+rVV10": -1.44, "rev-vdW-DF2": -1.32, "optB88-vdW": -1.56, "spread": "0.24 eV (17%)"}, "reaction_energy_eV": {"r²SCAN+rVV10": -2.42, "rev-vdW-DF2": -2.21, "optB88-vdW": -2.51, "spread": "0.30 eV (12%)"}, "vibrations": "from the clean face and estimated", "log10_prefactor_per_second_at_400_C": 13.2, "notes_on_the_results": {"doubts": ["By r²SCAN+rVV10 at 400 °C its product mostly falls back, so its rate rests on the assumed further step, and would be higher if that is quicker.", "Other bonds changed too, or an inhibitor was pushed up, and the energies include that."]}}, "log10_rate_of_the_fastest_reaction_per_site_per_second": {"r²SCAN+rVV10": [2.4, 2.0, -0.2], "rev-vdW-DF2": [1.2, 0.9, -1.5], "optB88-vdW": [2.0, 1.6, 0.3], "spread": [1.2, 1.1, 1.8]}, "notes_on_the_results": {"doubts": ["Other bonds changed too, or an inhibitor was pushed up, and the energies include that."]}}, "SiO₂": "It wasn't calculated, since this layer isn't shown to stay at any of these temperatures, by any of the methods."}, "comparison": {"about": "These are calculated steps on ideal slabs, and no forecast of whether or where a film grows, even where the methods agree. A rule that we built on such steps called 22 of 50 published cases of selective deposition rightly (44%), where always saying “no selectivity” gets 25. What follows comes from the same states as the rates above. The precursor's uptake is how often an empty site gains it for at least a second. Where the bound molecule stays that long, every collision is assumed to count, less any that a calculated saddle before that state turns back. Otherwise it's the collisions times the chance of its likeliest reaction that leaves its central atom there. It has a range where a product can fall back or carry that atom off, or where the whole molecule, if it ignored its neighbours, would fill most sites but leaves within a second, as the further step that uses that state up takes a second or no time. Where r²SCAN+rVV10 has a by-product leave within that second, its calculated exit is the further step, and gives no range. By our own criterion the inhibitor stays where a lone molecule takes the layer's form within 100 s at 100 Pa, and then can't return to the gas within a second. A form that loses an H to a metal, or an acidic one to a bare metallic nitride's N or a metal's adsorbed O (whose hop to the metal is assumed), stays instead unless it's over 0.2 eV uphill in free energy, with that H adsorbed or gone as H₂ at 0.1 Pa, and always where we lack the H's energy. The layer is then taken to be complete, unless heat removes one of its molecules, or takes one over the top of a scission on a metal (other than a β hydrogen's), within a second, which may only thin it, and the precursor then has no rate. Nor has it where a form that wouldn't last crosses such a top, or loses one of two fragments other than H, sooner than it returns to the gas. Otherwise, where no form stays the surface is taken to be clean, though a few molecules may still break there, and where only another form does, whose layer wasn't calculated, the precursor has no rate. A layer is full by our own cut-off on what a further molecule gains, and a missing molecule's site is as it was before the inhibitor came. Further bonds, cross-links and reactions of a molecule's leftover ligands are left out, and only a few sorts of loss were searched. A form that has given off a by-product is assumed not to return, though on a hydroxylated oxide it might, by taking a neighbouring OH's proton.", "the_inhibitor's_fate": {"oxidised Ru": {"r²SCAN+rVV10": ["stays", "stays", "is thinned by heat"], "rev-vdW-DF2": ["stays", "stays", "is thinned by heat"], "optB88-vdW": ["stays", "stays", "is thinned by heat"]}, "SiO₂": {"r²SCAN+rVV10": ["doesn't stay", "doesn't stay", "doesn't stay"], "rev-vdW-DF2": ["doesn't stay", "doesn't stay", "doesn't stay"], "optB88-vdW": ["doesn't stay", "doesn't stay", "doesn't stay"], "HSE06-D3(BJ)": ["doesn't stay", "doesn't stay", "doesn't stay"], "ωB97M-V": ["reacts too slowly to stay", "doesn't stay", "doesn't stay"]}}, "log10_of_the_precursor's_uptake_on_oxidised Ru_over_that_on_SiO₂": {"without the inhibitor": {"r²SCAN+rVV10": [1.0, 1.8, "0.1 to 2.2"], "rev-vdW-DF2": [2.0, "-0.5 to 2.5", "-3.0 to 2.8"], "optB88-vdW": [0.0, "-0.8 to 0.4", "-3.3 to 1.0"], "spread": [2.0, 2.6, 3.4]}}, "at_400_C": {"the inhibitor": "By r²SCAN+rVV10, on oxidised Ru the inhibitor stays, and on SiO₂ it doesn't stay. On oxidised Ru heat removes a better-held molecule of the layer in very roughly 10^2 s (C₅H₇O₂* + H* → Hacac, +2.9 eV), but that uses up the acidic H, and so only thins it. What that leaves can differ from the calculated gap. On SiO₂ the inhibitor would react in about 10^3.0 s, so a longer dose or a slightly lower barrier would leave some of it.", "without the inhibitor": "By r²SCAN+rVV10, on oxidised Ru the precursor binds by 2.7 eV and stays, and is assumed to be taken up at every collision, which is an upper limit, as any barrier on its way in is left out. On oxidised Ru the face has to rearrange to reach its bound state. On SiO₂ the precursor is taken up by reacting (O–H* + MoCl₅ → O–MoCl₄* + HCl), at about 10^2 s⁻¹. On SiO₂ that reaction may have an easier way than the one that is given, so the rate may be too low. Its calculated uptake is at least tenfold faster on oxidised Ru by r²SCAN+rVV10, but left undecided between the two by rev-vdW-DF2, but within tenfold on the two by optB88-vdW. It's over 1 s⁻¹ on both by all 3 methods."}}, "run_times": {"about": "Measured hours of all the calculations that this pair draws on, most of which other records share. A card is a GPU.", "programs": ["dft", "dft", "PET-MAD-S 1.6.0", "PET-OMat-S 1.0.0", "dft-python", "dft-python", "simple-dftd3 1.7"], "r²SCAN+rVV10": {"core_hours": 3551.33, "card_hours": 4.24}, "rev-vdW-DF2": {"core_hours": 241.31}, "optB88-vdW": {"core_hours": 246.16}, "HSE06-D3(BJ)": {"core_hours": 1.52, "card_hours": 0.11}, "ωB97M-V": {"core_hours": 0.38, "card_hours": 0.12}, "searches, and other runs": {"core_hours": 1718.15, "card_hours": 0.24}}}